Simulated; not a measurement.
{"property": "XPS core-level shifts at a defect", "host": "monoclinic HfO₂", "formula": "HfO2", "space_group": "P2_1/c", "defect": "Ru on a site of Hf", "symbol": "Ru_Hf(-2)", "charge": -2, "series": ["Core-level shifts of the host's atoms around a guest on a site of Hf in monoclinic HfO₂"], "method": "Every value is calculated by DFT, and not measured, in the plane-wave PAW program VASP 6.6.1. The cell has 144 sites, on a lattice from r²SCAN in our DFT code, with one mean-value k-point, a cutoff of 410 eV and the PAW files Hf_sv_GW, O and Ru_pv. The start is the lowest state of this charge in an earlier search of many sites, shapes and spins, in r²SCAN and HSE06. Its relaxation is in the meta-GGA r²SCAN, as a closed shell. That state's bonds, charges and core levels are used to choose at most three atoms, within 5.5 Å of the defect. On that structure, r²SCAN, the screened hybrid HSE06 and the GGA PBEsol give each one's binding energy as the difference of two total energies (ΔSCF), without and with a whole core hole. Its electron leaves the cell, the valence electrons relax, and the atoms and the other core electrons are held. The hole has no spin, and there is no spin–orbit coupling. Such an energy holds a constant of the PAW file, so only its shift is given, from a reference in the same supercell. Our own code aligns each cell with the perfect one by its far atoms' core levels, and takes out the potential of a charged defect's images, as Kumagai and Oba's point charges (Phys. Rev. B 89, 195205) in the crystal's calculated static permittivity. Bader charges are from critic2, with the smooth valence density summed in the whole density's basins, so they can differ from all-electron ones. The warm-ups start from neutral atoms' density, which in a charged cell draws a harmless warning from VASP's mixer (BRMIX).", "definitions": "A positive shift is to a higher binding energy. It's that between two peaks of one sample, with one Fermi level, in the limit of few defects. A defect that moves the Fermi level also moves all the peaks together, which isn't counted. A charged defect's own potential is counted, with no screening by free carriers or by a nearby defect of the other sign. The initial-state part is from the Kohn–Sham core level in the ground state, and the screening part is the rest, which is negative where the electrons screen the hole better than at the reference. The final state is the one that an SCF with a closed shell reached, and there are no satellites, widths or intensities. Few atoms lie beside a dilute defect, so a shift doesn't show that its peak could be seen. A small v is a vacancy.", "lab_check": "This method missed its lab check, whose mark was a mean miss of 25%. On 36 shifts of a host's atom with one or two known bonds changed, r²SCAN's mean miss was 0.63 eV, or 56% of the measured shifts' mean size (59% in HSE06 and 52% in PBEsol). Of the 34 that were measured at 0.3 eV or more, it gave 33 the right sign and 1 almost no shift, but it gave the smaller shift of Si–H in silicon the wrong sign. All are lines of O, C, Si, Ge or As, so no metal's line was checked, and none was measured at a lone defect in a bulk crystal. They are of the same bond at a surface, at an interface or in a film, where its strain, screening and charge differ. Our shift was too large in 13 of the 14 where our defect was charged (mostly O–H), and too small in 15 of the 22 where it was neutral. On 6 shifts between two forms of a guest, mostly in heavily doped or implanted samples, r²SCAN's mean miss was 2.55 eV (89%), with every sign right. Most of that miss is from two shifts in SiO₂ between forms of opposite charge, which it made about 2.5 times too large.", "known_error": "In our tests in r²SCAN, a cell about twice as large moved 35 shifts at 16 charged defects by a mean 0.02 eV (1.5% of their mean size) and at most 0.08, and 12 shifts at 6 neutral ones by a mean 0.04 eV (6%) and at most 0.15, at a deep defect in silicon. A cutoff of 600 eV with harder PAW files for the light elements moved 20 shifts by a mean 0.01 eV (0.7%). Like atoms' core levels in the perfect cells differ by up to 0.04 eV, and mostly by under 0.01, so a shift of under 0.1 eV means little. Searching 47 defects again, with three times the random moves, found a state that was over 0.1 eV lower at 5 of their 154 stable charges (3%), all in oxides.", "notes": ["Ru's own line isn't given, as this defect is the reference for Ru's other forms in this crystal.", "In our tests on a few gas molecules, this PAW file for Hf, with its frozen core, made Hf 4f shifts from the HfO₂ molecule's line about 0.3 eV (19%) larger than all-electron ΔSCF's in PySCF."], "lines": [{"line": "O 1s", "atom": "O7", "which": "the O whose bonds the defect changes most, or one of several such, which is on or near a site of its own, 2.3 Å from the nearest part of the defect", "neighbours_in_r²SCAN": "3 Hf at 2.11 to 2.20 Å and 1 Ru at 2.34 Å", "Bader_charge_in_r²SCAN_e": -1.3, "against": "the line of O on the same kind of site in the perfect crystal", "shift_eV": {"r²SCAN": -0.92, "HSE06": -0.96, "PBEsol": -0.84}, "shift_from_the_mean_line_of_all_its_sites_eV": {"r²SCAN": -0.68, "HSE06": -0.7, "PBEsol": -0.6}, "agreement_between_methods": "The three methods agree on the sign. They span 0.12 eV, or 13% of their mean size.", "parts_in_r²SCAN_eV": {"initial_state": -0.72, "screening": -0.2}, "alignment_and_images_included_in_r²SCAN_eV": -0.39, "reference_sites_in_r²SCAN": [{"is_this_atom's": true, "share": 0.5, "neighbours": "4 Hf at 2.14 to 2.25 Å", "Bader_charge_e": -1.35, "shift_from_the_mean_eV": 0.24}, {"share": 0.5, "neighbours": "3 Hf at 2.04 to 2.14 Å", "Bader_charge_e": -1.29, "shift_from_the_mean_eV": -0.24}]}, {"line": "O 1s", "atom": "O8", "which": "of the O at and around the defect, the one with the largest initial-state shift, which is on or near a site of its own, 2.9 Å from the nearest part of the defect", "neighbours_in_r²SCAN": "3 Hf at 2.06 to 2.11 Å", "Bader_charge_in_r²SCAN_e": -1.3, "against": "the line of O on the same kind of site in the perfect crystal", "shift_eV": {"r²SCAN": -1.14, "HSE06": -1.18, "PBEsol": -1.1}, "shift_from_the_mean_line_of_all_its_sites_eV": {"r²SCAN": -0.9, "HSE06": -0.92, "PBEsol": -0.86}, "agreement_between_methods": "The three methods agree on the sign. They span 0.08 eV, or 7% of their mean size.", "parts_in_r²SCAN_eV": {"initial_state": -1.09, "screening": -0.05}, "alignment_and_images_included_in_r²SCAN_eV": -0.38, "reference_sites_in_r²SCAN": [{"is_this_atom's": true, "share": 0.5, "neighbours": "4 Hf at 2.14 to 2.25 Å", "Bader_charge_e": -1.35, "shift_from_the_mean_eV": 0.24}, {"share": 0.5, "neighbours": "3 Hf at 2.04 to 2.14 Å", "Bader_charge_e": -1.29, "shift_from_the_mean_eV": -0.24}]}, {"line": "Hf 4f", "atom": "Hf18", "which": "of the Hf at and around the defect, the one with the largest initial-state shift, which is on or near a site of its own, 3.9 Å from the nearest part of the defect", "neighbours_in_r²SCAN": "7 O at 1.97 to 2.28 Å", "Bader_charge_in_r²SCAN_e": 2.61, "against": "the line of Hf in the perfect crystal", "note": "With the hole the far atoms feel only part of the charge that they do of a hole in the perfect crystal (66% in PBEsol). So some charge may have fallen towards that hole, or another final state may lie close by, and this shift is less sure.", "shift_eV": {"r²SCAN": -0.8, "HSE06": -0.71, "PBEsol": -0.81}, "agreement_between_methods": "The three methods agree on the sign. They span 0.10 eV, or 13% of their mean size.", "parts_in_r²SCAN_eV": {"initial_state": -0.59, "screening": -0.21}, "alignment_and_images_included_in_r²SCAN_eV": -0.37, "reference_sites_in_r²SCAN": [{"neighbours": "7 O at 2.04 to 2.25 Å", "Bader_charge_e": 2.65}]}], "structure_in_r²SCAN": {"shape": "One Ru lies 0.32 Å from a 7-fold site of Hf, with 6 O at 2.03 to 2.34 Å.", "largest_force_eV_per_Å": 0.03, "triplet_above_the_closed_shell_at_this_structure_and_k_point_eV": 1.05, "nearest_and_most_shifted_atoms": {"columns": "atom, x, y and z (Å from the defect's middle), Bader charge (e), and initial-state shift (eV; Hf 4f and O 1s) from its own site in the perfect crystal, or for one of the defect's own atoms from its reference", "rows": ["Ru1 0.000 0.000 0.000 +1.18 –", "O2 1.755 -1.026 -0.043 -1.21 -0.35", "O3 0.712 0.824 1.739 -1.21 -0.18", "O4 1.054 1.589 -0.990 -1.23 -0.62", "O5 -1.175 -1.538 0.939 -1.29 -0.33", "O6 -1.742 1.240 0.719 -1.32 -0.58", "O7 -0.747 -1.349 -1.760 -1.30 -0.72", "O8 -1.391 1.304 -2.130 -1.30 -1.09", "Hf9 2.346 -0.356 1.831 +2.62 -0.46", "Hf10 -0.535 2.270 2.298 +2.63 -0.47", "Hf11 -2.685 -0.323 1.853 +2.64 -0.40", "Hf12 -2.248 -2.437 -0.745 +2.64 -0.41", "O13 1.196 -1.855 2.598 -1.30 -0.35", "Hf14 -2.254 2.635 -0.743 +2.65 -0.50", "Hf15 0.334 2.189 -2.864 +2.63 -0.58", "O16 -3.484 -0.994 -0.006 -1.29 -0.38", "Hf17 -1.852 -0.304 -3.332 +2.64 -0.54", "Hf18 2.841 -2.509 -0.748 +2.61 -0.59"]}, "primitive_cell_Å": ["5.1136 0.0000 -0.0068", "0.0000 5.1816 0.0000", "-0.8647 0.0000 5.2237"], "supercell_matrix": [[-1, 2, -1], [1, 2, 1], [2, -1, -1]], "nearest_image_Å": 12.4}, "run_times": ["r²SCAN relaxation in VASP, with core levels and a triplet's single point (144 atoms): 2,064 s on 16 vCPUs (AMD EPYC).", "r²SCAN relaxation of the perfect cell in VASP, with core levels and Bader charges (144 atoms): 341 s on 16 vCPUs (AMD EPYC).", "r²SCAN single point in VASP, and its Bader charges in critic2, 2 runs (144 atoms): 274 to 526 s each on 16 vCPUs (AMD EPYC, Intel Xeon).", "r²SCAN single points without a core hole and with each, in VASP, from a semilocal warm-up, 3 runs (144 atoms): 580 to 1,781 s each on 16 vCPUs (AMD EPYC).", "HSE06 single point without a core hole, in VASP, from a semilocal warm-up, 2 runs (144 atoms): 1,096 to 1,780 s each on 16 vCPUs (AMD EPYC, Intel Xeon).", "HSE06 single point with a core hole, in VASP, from a semilocal warm-up, 6 runs (144 atoms): 1,254 to 2,393 s each on 16 vCPUs (AMD EPYC, Intel Xeon).", "PBEsol single points without a core hole and with each, in VASP, from a semilocal warm-up, 3 runs (144 atoms): 370 to 1,066 s each on 16 vCPUs (AMD EPYC).", "PBEsol single point without a core hole, in VASP, from a semilocal warm-up (144 atoms): 222 s on 16 vCPUs (AMD EPYC)."]}